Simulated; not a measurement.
{"formula": "CuMg2GaS4", "space_group": "I-42m", "property": "band gap under pressure", "method": {"name": "r²SCAN, from cells of slightly less and more volume with the shape and atoms relaxed, at 0 K", "program": "dft", "known_error": "In our tests of r²SCAN on nine mostly stiff crystals without moments, the gap's dE/d ln V was on average 1.0 eV from the measured one and its dE/dP 7 meV per GPa, though a soft crystal's error per GPa can be many times that."}, "notes": ["The remaining notes are on the crystal's structure and ground state.", "r²SCAN puts Cu's and Ag's filled d levels too high, so such a compound's gap is typically 0.6 to 1.1 eV too narrow, and can close."], "structure": {"cell": {"a": 5.494, "c": 10.919}, "sites": [["Cu", "2a", 0, 0, 0], ["Mg", "4d", 0, 0.5, 0.25], ["Ga", "2b", 0, 0, 0.5], ["S", "8i", 0.2464, 0.2464, 0.384]], "relaxed_in": "r²SCAN", "starting_structure": "a calculated one, made by putting other elements into a structure from the Materials Project or the Crystallography Open Database and relaxing it with the learned potential PET-OMat"}, "values": {"gap_slope_with_pressure_meV_per_GPa": 74.8, "gap_slope_with_log_volume_eV": -5.24, "least_direct_gap_slope_with_log_volume_eV": -5.24, "hydrostatic_bulk_modulus_GPa": 70.1}, "ground_state": {"method": "r²SCAN", "program": "dft", "energy_above_hull_meV_per_atom": 38, "band_gap_eV": 2.06, "magnetic_order": "none"}, "notes_on_the_results": {"notes": ["With 2% less and more volume (steps of 0.02 in ln V), and the shape and atoms relaxed, the pressure changes by +1.46 and −1.34 GPa, which is a bulk modulus of 70.1 GPa. Each 1% of volume changes a by 0.36% and c by 0.29%.", "The r²SCAN gap changes by +105 meV when squeezed and by −104 meV when stretched, so dE/d ln V is −5.24 eV and dE/dP is 74.8 meV per GPa.", "The gap stays direct, so the least direct gap has nearly the same slope."]}, "run_times": {"this_property": ["r²SCAN relaxation in a fixed cell, 5 runs (8 atoms, 245 k-points): from 9 s (1 step) to 17 s (3 steps) on 4 vCPUs (AMD EPYC), summing to 59 s.", "r²SCAN single point with band energies, 3 runs (8 atoms, 75 k-points, bands at 40 k-points): 13 to 15 s each on 4 vCPUs (AMD EPYC), summing to 42 s.", "Together these used 6.7 vCPU-minutes."]}}